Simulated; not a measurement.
{"film": "amorphous In–Ga–Zn oxide (In:Ga:Zn = 2:1:3)", "defect": "one H in an oxygen vacancy", "method": "Plane-wave PAW DFT in VASP 6.6.1, with the potentials In_d, Ga_d_GW, Zn, O and H, at 450 eV, in a periodic amorphous cell of about 72 metal atoms, made self-consistent at the one k-point (¼, ¼, ¼). Each run begins with a rough one in PBEsol, which in a charged cell gives a BRMIX warning, as it starts from neutral atoms. Every run is a single point at a structure that r²SCAN relaxed in our DFT code, in a cell that a learned potential had quenched. A defect's structure is a minimum from a search about one site. It needn't be the lowest there, nor its charge the stable one. The cell has one defect for about 100 O, and a uniform background cancels any charge. Its O are matched to the perfect film's by the least movement, which also names any vacant site, and a distance from the defect is from the nearest of that site and its H. r²SCAN and LAK are meta-GGAs, and HSE06 is a screened hybrid. A shift is a core electron's binding energy, as XPS sees it, less its element's mean in the perfect cell. An initial-state shift has no hole, and is that of the depth of r²SCAN's 1s level, for the metals too. A shift with the hole comes from the cost in total energy of taking an electron from one atom's O 1s, In 3d, Ga 2p or Zn 2p shell and out of the cell, while the valence electrons relax, without spin, and the atoms and the other core electrons are held. That cost less the 1s level's depth is set against its mean over eight O, or two atoms of that metal, drawn at random from the perfect cell, and the difference is added to the initial-state shift. A defect's cell is aligned with the perfect one on the levels of the half of the atoms that lie furthest from the defect. The atoms described are any hydroxyl's O, the nearest metal to any H on metal and, where electrons are trapped, the nearby metal or pair of metals whose spheres gain most s electrons in r²SCAN. Beside an H, those must also match the metals that hold the electrons in our DFT code. If that leaves no O or no metal, the most changed one is added, which is that within 4 Å whose 1s level the defect moves most, up or down. In, Ga and Zn count as bonded to O within 2.65, 2.35 and 2.5 Å, and to H within 2.45, 2.2 and 2.25, and H to O within 1.3.", "film's_making": "The film is modelled by 7 cubic, periodic and stoichiometric cells of 162 atoms, with no surface and no hydrogen of their own. A learned potential cooled each from a melt, at 10 K/ps from 1,900 to 700 K, at no pressure. 3 more of this film's cells were dropped for beginning to crystallise. r²SCAN relaxed the cells to zero pressure, though a cube keeps a shear stress of about 1 GPa, and aged them: it put a vacancy (neutral, and +2) or a proton at each O, or a hydride beside each metal atom, relaxed, undid that and relaxed again, and kept any form that was over 0.04 eV lower with no O–O or metal–metal bond. A wider search can still find lower ones. A sputtered or ALD film isn't made so, and its structure may differ.", "known_errors": "An initial-state shift can have the wrong sign beside a defect: in our first 450 or so defects, r²SCAN's hole added 0.4 to 1.0 eV at a hydroxyl, and took 0.3 to 1.0 eV from a metal with trapped electrons, 0.2 ± 0.1 from a hydride's metal and 0.1 ± 0.2 from an O beside a vacancy. Beside a charged defect that was alone, with no free carriers, the shifts would be roughly 0.2 eV higher for each positive charge and lower for each negative one, which can be 100% of them, and that isn't added. The few drawn atoms leave the zero of the shifts with a hole unsure by about 0.04 eV, or 8% of a shift of 0.5 eV. In five defects' cells, a cutoff of 600 eV or four k-points moved r²SCAN's shifts by at most 0.01 eV, or 2% of their mean size. Between gases, such shifts were within about 5% of those of PySCF with all electrons, though each metal had only two or three gases. No larger cell was tried, and no second code has repeated a film.", "lab_check": "Against hydroxyls' measured O 1s shifts in eight crystalline hydroxides and oxyhydroxides, r²SCAN's were 14% (0.16 eV) off on average, mostly too small, which passes our bar of 25%. LAK's and HSE06's were 12% off. In amorphous InGaZnO₄, ZnGa₂O₄ and ZnAl₂O₄, seven separations of O 1s from a metal's line, less the same in that metal's own oxide, were 92% (0.23 eV) off in r²SCAN, which misses that bar, though the sources themselves scatter by 0.1 to 0.3 eV. The shifts of metal–metal bonds in GaSe and InSe had the right sign and were 33% too small, but are too few for a test. No shift at a vacancy or a hydride was checked.", "series": "XPS shifts: single H atoms in oxygen vacancies in amorphous In–Ga–Zn oxide (In:Ga:Zn = 2:1:3)", "cell": {"name": "cell 6, site 119", "atoms_with_no_defect": "In24 Ga12 Zn36 O90", "side_Å": 12.56, "film's_density_g/cm³": 6.06}, "charge": "−1", "hydrogen_is": "H on metal", "metals_about_the_vacant_site_in_the_perfect_film": "In3Zn", "atoms_within_4_Å_of_the_defect_or_described_below,_by_their_numbers_in_this_cell,_xyz_in_Å": "the vacant site: 0.09 0.31 0.01; H 161: 0.00 0.00 0.00; In 10: 0.14 -0.99 -1.49; O 92: 0.38 1.09 2.09; In 20: -0.91 -0.59 2.00; Zn 40: 2.00 1.16 1.09; In 11: -0.11 2.29 -1.55; O 122: -1.98 -1.36 -1.08; O 79: 1.00 0.65 -2.53; Zn 66: -2.71 0.42 -0.54; O 141: 1.69 2.70 -0.32; O 139: -2.49 0.78 1.35; O 80: 0.44 -2.31 1.76; O 136: 1.94 -2.06 -0.93; Zn 63: -1.40 2.36 1.79; O 119: -0.99 3.23 0.16; O 140: -1.93 1.42 -2.13; O 93: 3.54 0.19 0.54; Zn 50: -2.23 -2.81 0.30; O 100: -2.40 -2.12 2.05; Zn 52: 3.59 -1.00 -0.92; O 152: 0.16 -2.48 -2.96; In 17: 1.46 -3.59 0.36; Zn 58: 0.60 4.19 0.65; Zn 46: 2.38 -5.82 1.18", "about_this_form": ["A wider search in r²SCAN has since found a lower form at this site and charge.", "Its H is bonded as at charge +1, and metals nearby trap the two further electrons. Except in Ga-rich films with no In, such forms nearly always lie over their site's form at +1 in HSE06, even with the Fermi level at the conduction edge.", "The film doesn't go back once this defect is undone, so its changes include a lasting rearrangement."], "atoms": [{"line": "O 1s of atom 93", "is": "the most changed O within 4 Å", "neighbours_(and_how_many_O_each_metal_has)": "Zn at 1.88 Å (4 O), Zn at 1.90 Å (4 O), In at 2.15 Å (5 O)", "from_the_defect_Å": 3.49, "in_the_perfect_film": "Zn at 1.97 Å (4 O), Zn at 2.04 Å (5 O), In at 2.19 Å (6 O), In at 2.23 Å (6 O)", "moved_from_there_Å": 0.6, "initial-state_shift_in_r²SCAN_eV": -0.38, "of_which_the_change_from_the_perfect_film_eV": -0.68, "shift_with_the_hole_eV": {"r²SCAN": -0.41, "LAK": -0.41, "HSE06": -0.45}}, {"line": "In 3d of atom 10", "is": "the nearest metal to an H on metal", "neighbours": "O at 2.09, 2.12, 2.17 and 2.19 Å; H at 1.80 Å; nearest metal In at 3.29 Å", "from_the_defect_Å": 1.8, "in_the_perfect_film": "O at 2.05, 2.08, 2.21, 2.23 and 2.26 Å; nearest metal Zn at 3.29 Å", "moved_from_there_Å": 0.35, "initial-state_shift_in_r²SCAN_eV": 0.54, "of_which_the_change_from_the_perfect_film_eV": 0.3, "shift_with_the_hole_eV": {"r²SCAN": 0.4, "LAK": 0.39, "HSE06": 0.4}}, {"line": "In 3d of atom 17", "is": "a metal with a share of the trapped electrons", "neighbours": "O at 2.05, 2.15, 2.39 and 2.60 Å; nearest metal Zn at 2.55 Å", "from_the_defect_Å": 3.89, "in_the_perfect_film": "O at 2.08, 2.11, 2.19, 2.25, 2.27 and 2.30 Å; nearest metal Ga at 2.91 Å", "moved_from_there_Å": 2.13, "s_electrons_gained_in_r²SCAN": 0.26, "initial-state_shift_in_r²SCAN_eV": 0.48, "of_which_the_change_from_the_perfect_film_eV": 0.37, "shift_with_the_hole_eV": {"r²SCAN": -0.07, "LAK": -0.08, "HSE06": -0.11}}, {"line": "Zn 2p of atom 46", "is": "a metal with a share of the trapped electrons", "neighbours": "O at 1.92, 2.02 and 2.05 Å; nearest metal In at 2.55 Å", "from_the_defect_Å": 6.4, "in_the_perfect_film": "O at 1.86, 2.00, 2.05 and 2.06 Å; nearest metal Zn at 2.92 Å", "moved_from_there_Å": 0.51, "s_electrons_gained_in_r²SCAN": 0.06, "initial-state_shift_in_r²SCAN_eV": 0.93, "of_which_the_change_from_the_perfect_film_eV": 0.61, "shift_with_the_hole_eV": {"r²SCAN": 0.31, "LAK": 0.24, "HSE06": 0.29}}], "other_atoms_within_4_Å": {"columns": "the atom (and its neighbours), its distance from the defect in Å, its initial-state shift in r²SCAN, and the change in that from the perfect film, in eV", "rows": ["O 92 (InZn3) 2.24 -0.25 0.51", "In 20 (5 O and 1 H, was 6 O) 2.27 -0.06 0.35", "Zn 40 (4 O, was 5 O) 2.36 -0.07 0.14", "In 11 (5 O, was 6 O) 2.53 0.33 0.04", "O 122 (InGaZn2) 2.64 0.61 0.17", "O 79 (In2Zn2) 2.72 0.41 0.40", "Zn 66 (4 O) 2.79 -0.07 0.12", "O 141 (InGaZn2) 2.90 0.54 -0.18", "O 139 (InZn3) 2.93 -0.41 0.10", "O 80 (In2Ga) 2.94 -0.21 -0.27", "O 136 (In3Zn) 2.98 0.55 0.26", "Zn 63 (4 O) 3.10 -0.05 0.08", "O 119 (InZn2, was InZn3) 3.12 -0.34 -0.56", "O 140 (InGaZn2) 3.15 -0.17 0.08", "Zn 50 (4 O) 3.60 0.11 0.20", "O 100 (In2Zn2) 3.80 -0.23 0.08", "Zn 52 (4 O) 3.84 0.49 -0.10", "O 152 (In4) 3.87 0.17 0.11", "Zn 58 (4 O) 3.97 0.27 -0.16"]}, "initial-state_shifts_in_r²SCAN_of_the_cell's_89_O": {"mean_change_from_the_perfect_film_of_the_12_within_4_Å_eV": 0.0, "greatest_eV": {"here": 0.83, "at_the_same_sites_in_the_perfect_film": 0.96}, "number_over_+0.8_eV": {"here": 1, "at_the_same_sites_in_the_perfect_film": 1}}, "rough_addition_to_the_shifts_beside_the_defect_if_it_were_alone,_with_no_background_or_free_carriers,_as_a_point_charge_in_the_film's_calculated_static_permittivity_eV": -0.19, "mean_seconds_for_one_hole_on_16_vCPUs,_with_the_last_two_starting_from_r²SCAN's_orbitals": {"the start in PBEsol": 186, "r²SCAN": 302, "LAK": 406, "HSE06": 2300}, "run_times": ["r²SCAN ground state, with core levels and field gradients, in VASP, 2 runs (162 atoms): 612 to 781 s each on 16 vCPUs (AMD EPYC, Intel Xeon).", "single points with a core hole in r²SCAN, then LAK, then HSE06, in VASP, 4 runs (162 atoms): 2,670 to 3,827 s each on 16 vCPUs (AMD EPYC, Intel Xeon).", "LAK ground state, with core levels and field gradients, in VASP (162 atoms): 683 s on 16 vCPUs (AMD EPYC).", "HSE06 ground state, with core levels and field gradients, in VASP (162 atoms): 2,259 s on 16 vCPUs (Intel Xeon)."]}